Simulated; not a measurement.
{"material": "amorphous Al₀.₈Hf₀.₂O₁.₆ on GaN", "family": "amorphous insulators on GaN and silicon carbide", "design": {"channel": "GaN", "host": "Al", "guest": "Hf", "share": 0.2, "nitrogen": 0}, "what": "one cell of amorphous Al₀.₈Hf₀.₂O₁.₆", "formula": "Al36Hf9O72", "method": "Quenched from the melt with the learned potential PET-MAD, which also gave the vibrations, and relaxed with its cell in r²SCAN (our DFT code). The gap with vibrations is from one snapshot, so its difference from the gap at rest is noisy. A gap is at Γ. It passes over one filled level for every 20 anions, and up to as many empty ones that are spread over fewer than ten atoms. Our DFT code is version 0.2.0, and VASP is version 6.6.1, in our patched build r10. PET-MAD gives forces in two ways, as the gradient of its energy and by a quicker direct prediction, which needn't agree with it. This cell was quenched with the gradient, and the glasses in the method's own check against measurements with the direct forces. The optical permittivity is from r²SCAN in VASP.", "check_against_measurements": {"summary": "Barriers for holes were compared with 18 photoemission values from three groups, mostly of simple oxides on GaN. A change of insulator within one group's values was 0.63 eV off, against 1.03 eV for predicting no change, but among the metal oxides alone it was hardly better than predicting no change. Barriers for electrons failed the same check (1.6 eV off, no better than no change), and oxynitrides, the interface's own dipole and the other properties are unchecked.", "properties": {"barrier for holes": {"bar": "missed, with an error in a change of 0.63 eV, where 0.5 was allowed and predicting no change gives 1.03", "least_change_taken_as_resolved": "0.65 eV"}}, "failed": {"barrier for electrons": "an error in a change of 1.63 eV, against a bar of 0.50 and 1.60 for predicting no change"}}, "known_limit": "Against 12 measured cases on GaN and SiC, ten of this method's conduction edges were within about 0.8 eV, as often high as low. MgO's was about 3 eV too low, and that of an oxide of Al and Ti 1.5 eV too high. So a change in the barrier for electrons between insulators was no better than predicting none.", "caveats": ["By our own rule, a cell is partly crystallised if its cations' strongest Bragg peak is over half a perfect crystal's. Glassy ones have 0.15 to 0.4 of it, and some lie between.", "The hybrid's gaps of these glasses can miss those of real films by about 2 eV either way. Silica's is 9.9 eV against a measured 8.9 (Afanas'ev and Stesmans, 2000), and MgO's barriers on GaN are 2.3 eV for holes and 0.1 for electrons, against a measured 1.2 and 2.8 (Supardan and colleagues, 2019)."], "quench_ps": 13.8, "partly_crystallised": false, "density_g_cm3": 4.681, "optical_permittivity_zz": 3.151, "gap_ev": {"r2scan": 4.608, "hse06": 5.669, "dielectric_dependent_pbe0": 7.086, "dielectric_dependent_pbe0_with_vibrations": 6.976}, "cations": {"Al": {"anions_around": 4.556, "median_bond_angstrom": 1.805}, "Hf": {"anions_around": 6.333, "median_bond_angstrom": 2.111}}, "largest_force_left_ev_angstrom": 0.032, "structure_from_learned_potential": {"lattice_angstrom": [[11.014, 0.0, 0.0], [0.0, 11.014, 0.0], [0.0, 0.0, 11.014]], "sites_fractional": [["O", 0.8337, 0.4708, 0.7193], ["Al", 0.8588, 0.4116, 0.2112], ["O", 0.35, 0.2784, 0.2352], ["O", 0.2454, 0.51, 0.2516], ["Al", 0.6345, 0.3145, 0.3127], ["O", 0.9852, 0.4967, 0.2602], ["Al", 0.9449, 0.5922, 0.7491], ["O", 0.3783, 0.1724, 0.7763], ["O", 0.8531, 0.2727, 0.1299], ["Al", 0.0823, 0.7097, 0.9367], ["O", 0.684, 0.289, 0.9253], ["O", 0.7795, 0.3822, 0.3432], ["O", 0.6506, 0.0361, 0.056], ["O", 0.382, 0.0489, 0.23], ["O", 0.34, 0.7794, 0.1903], ["O", 0.8972, 0.9703, 0.7537], ["O", 0.9804, 0.1632, 0.3209], ["O", 0.9475, 0.3692, 0.913], ["Al", 0.2026, 0.639, 0.6733], ["Al", 0.0047, 0.2265, 0.4705], ["O", 0.6098, 0.3066, 0.4697], ["O", 0.0676, 0.4607, 0.7439], ["O", 0.4962, 0.8962, 0.4585], ["O", 0.2978, 0.7619, 0.6916], ["O", 0.3791, 0.183, 0.4961], ["Al", 0.7242, 0.6617, 0.4032], ["Hf", 0.2891, 0.1523, 0.9321], ["O", 0.7253, 0.5608, 0.5255], ["Al", 0.4674, 0.5573, 0.7518], ["Al", 0.1222, 0.4113, 0.2524], ["O", 0.0964, 0.7844, 0.5057], ["Al", 0.3783, 0.8462, 0.5729], ["O", 0.5926, 0.6602, 0.3219], ["Al", 0.8134, 0.3499, 0.9955], ["Al", 0.9799, 0.6589, 0.2517], ["O", 0.9469, 0.1952, 0.746], ["O", 0.3056, 0.5257, 0.7309], ["Al", 0.8719, 0.047, 0.37], ["O", 0.5983, 0.8816, 0.2001], ["Hf", 0.2733, 0.148, 0.3491], ["O", 0.7265, 0.7917, 0.5029], ["O", 0.1306, 0.7025, 0.2668], ["O", 0.6063, 0.1751, 0.2376], ["Al", 0.6829, 0.0272, 0.212], ["O", 0.7132, 0.8095, 0.7612], ["Al", 0.4602, 0.1774, 0.1699], ["O", 0.5492, 0.4107, 0.2285], ["Al", 0.647, 0.9298, 0.4833], ["O", 0.5037, 0.3946, 0.6774], ["Al", 0.6202, 0.3635, 0.7896], ["Al", 0.2547, 0.641, 0.1271], ["O", 0.0879, 0.6769, 0.7779], ["O", 0.0575, 0.9429, 0.1428], ["O", 0.9521, 0.9348, 0.4518], ["O", 0.399, 0.552, 0.1053], ["Al", 0.7963, 0.6529, 0.0274], ["Al", 0.2156, 0.4, 0.7601], ["O", 0.8862, 0.7018, 0.6421], ["O", 0.7156, 0.2821, 0.6848], ["O", 0.3126, 0.9726, 0.9683], ["O", 0.5612, 0.4866, 0.8758], ["O", 0.4509, 0.915, 0.7072], ["Al", 0.947, 0.3539, 0.7396], ["Hf", 0.3673, 0.8281, 0.8577], ["O", 0.2083, 0.3315, 0.9043], ["O", 0.9491, 0.0882, 0.9753], ["O", 0.1935, 0.9826, 0.3301], ["Hf", 0.2666, 0.1242, 0.6449], ["O", 0.261, 0.96, 0.5626], ["O", 0.1453, 0.3234, 0.3879], ["Al", 0.0033, 0.0665, 0.8293], ["Al", 0.6297, 0.8629, 0.0383], ["Al", 0.9288, 0.7817, 0.5055], ["O", 0.9532, 0.3547, 0.555], ["O", 0.34, 0.7431, 0.4415], ["O", 0.8559, 0.1499, 0.509], ["O", 0.2205, 0.7633, 0.0058], ["O", 0.8022, 0.4929, 0.0795], ["O", 0.177, 0.5661, 0.523], ["Al", 0.4669, 0.3272, 0.5331], ["Al", 0.1935, 0.6912, 0.4158], ["Al", 0.5139, 0.5872, 0.9973], ["Hf", 0.4758, 0.7905, 0.3082], ["O", 0.1906, 0.1234, 0.099], ["O", 0.5541, 0.6543, 0.6644], ["O", 0.121, 0.1208, 0.5123], ["Hf", 0.2362, 0.9341, 0.1387], ["O", 0.9989, 0.8489, 0.9297], ["O", 0.6544, 0.0769, 0.8178], ["O", 0.0837, 0.3274, 0.1247], ["O", 0.8833, 0.6887, 0.3751], ["O", 0.3792, 0.4229, 0.4367], ["O", 0.1168, 0.5643, 0.0215], ["O", 0.1605, 0.0848, 0.7991], ["Al", 0.1201, 0.9502, 0.4721], ["Al", 0.601, 0.9315, 0.7648], ["Al", 0.9201, 0.892, 0.0764], ["Al", 0.8554, 0.8318, 0.8399], ["O", 0.6363, 0.6841, 0.0391], ["O", 0.4611, 0.1878, 0.0097], ["O", 0.5335, 0.8814, 0.9129], ["O", 0.8794, 0.6569, 0.8858], ["O", 0.4249, 0.6618, 0.8853], ["O", 0.7146, 0.0127, 0.3711], ["O", 0.2293, 0.3168, 0.625], ["Al", 0.3969, 0.4415, 0.246], ["Al", 0.0881, 0.4082, 0.9854], ["O", 0.9062, 0.7246, 0.1286], ["O", 0.851, 0.0076, 0.1966], ["Al", 0.7063, 0.6956, 0.6427], ["Hf", 0.7886, 0.111, 0.6794], ["Al", 0.2303, 0.4167, 0.4949], ["Al", 0.6111, 0.1442, 0.9525], ["Hf", 0.7719, 0.3894, 0.5397], ["Hf", 0.0049, 0.1388, 0.1348], ["O", 0.7843, 0.8542, 0.9904], ["O", 0.6632, 0.9967, 0.6192]]}, "structure_after_r2scan": {"lattice_angstrom": [[10.948, -0.012, 0.175], [-0.012, 10.981, 0.122], [0.175, 0.122, 11.009]], "sites_fractional": [["O", 0.8157, 0.4614, 0.7398], ["Al", 0.8654, 0.411, 0.2077], ["O", 0.3484, 0.2825, 0.235], ["O", 0.2463, 0.5124, 0.2564], ["Al", 0.6348, 0.3122, 0.3086], ["O", 0.9858, 0.5, 0.2612], ["Al", 0.9407, 0.5873, 0.7545], ["O", 0.3793, 0.1744, 0.7707], ["O", 0.8503, 0.271, 0.1302], ["Al", 0.0844, 0.7063, 0.9385], ["O", 0.6892, 0.2915, 0.9201], ["O", 0.7816, 0.3768, 0.3394], ["O", 0.6496, 0.0395, 0.0543], ["O", 0.3801, 0.053, 0.2292], ["O", 0.3467, 0.7821, 0.1892], ["O", 0.9001, 0.9637, 0.7497], ["O", 0.9865, 0.1637, 0.3201], ["O", 0.9497, 0.3612, 0.9159], ["Al", 0.2023, 0.6383, 0.6738], ["Al", 0.0054, 0.2282, 0.4705], ["O", 0.6074, 0.3014, 0.4659], ["O", 0.0586, 0.4581, 0.7386], ["O", 0.4982, 0.8924, 0.4589], ["O", 0.2943, 0.7628, 0.6948], ["O", 0.3785, 0.1882, 0.4947], ["Al", 0.7272, 0.6592, 0.4064], ["Hf", 0.2906, 0.1528, 0.9296], ["O", 0.7282, 0.5551, 0.5285], ["Al", 0.469, 0.5565, 0.75], ["Al", 0.1228, 0.4138, 0.2535], ["O", 0.0932, 0.7855, 0.5058], ["Al", 0.3786, 0.8456, 0.5748], ["O", 0.5972, 0.6574, 0.3259], ["Al", 0.811, 0.3514, 0.9973], ["Al", 0.982, 0.6631, 0.2481], ["O", 0.9436, 0.1889, 0.7502], ["O", 0.3052, 0.5233, 0.7294], ["Al", 0.871, 0.0499, 0.3696], ["O", 0.6023, 0.8827, 0.2028], ["Hf", 0.272, 0.1496, 0.3525], ["O", 0.7302, 0.7899, 0.5038], ["O", 0.1339, 0.7059, 0.2648], ["O", 0.6037, 0.1757, 0.2346], ["Al", 0.683, 0.0302, 0.2108], ["O", 0.7116, 0.806, 0.7632], ["Al", 0.4593, 0.1822, 0.1665], ["O", 0.5523, 0.4111, 0.2246], ["Al", 0.6478, 0.928, 0.4836], ["O", 0.5187, 0.4047, 0.6747], ["Al", 0.65, 0.3844, 0.783], ["Al", 0.26, 0.6459, 0.133], ["O", 0.0854, 0.6703, 0.7809], ["O", 0.0583, 0.9394, 0.1424], ["O", 0.9481, 0.9375, 0.4561], ["O", 0.4015, 0.5543, 0.1071], ["Al", 0.7951, 0.6556, 0.0321], ["Al", 0.2094, 0.3992, 0.7577], ["O", 0.8841, 0.6935, 0.6429], ["O", 0.7167, 0.2747, 0.6787], ["O", 0.3124, 0.9734, 0.9696], ["O", 0.5717, 0.4951, 0.8727], ["O", 0.4483, 0.9169, 0.7081], ["Al", 0.9395, 0.3476, 0.7409], ["Hf", 0.364, 0.8263, 0.8608], ["O", 0.2054, 0.3315, 0.903], ["O", 0.9462, 0.0702, 0.9801], ["O", 0.189, 0.9853, 0.3309], ["Hf", 0.2679, 0.122, 0.645], ["O", 0.2614, 0.9603, 0.5594], ["O", 0.1439, 0.3254, 0.3907], ["Al", 0.0021, 0.0568, 0.8308], ["Al", 0.6295, 0.8669, 0.0384], ["Al", 0.9246, 0.7812, 0.5057], ["O", 0.9493, 0.3536, 0.5589], ["O", 0.3378, 0.7439, 0.4424], ["O", 0.8534, 0.1544, 0.5044], ["O", 0.2221, 0.7592, 0.007], ["O", 0.804, 0.4935, 0.0803], ["O", 0.1761, 0.567, 0.5245], ["Al", 0.468, 0.3323, 0.5375], ["Al", 0.1912, 0.6931, 0.4156], ["Al", 0.5168, 0.5895, 0.9941], ["Hf", 0.4788, 0.7865, 0.3103], ["O", 0.1891, 0.1269, 0.0964], ["O", 0.5491, 0.6619, 0.658], ["O", 0.1193, 0.1209, 0.5156], ["Hf", 0.2368, 0.9371, 0.1438], ["O", 0.0029, 0.8463, 0.9229], ["O", 0.6558, 0.0725, 0.8173], ["O", 0.0795, 0.3295, 0.1301], ["O", 0.8865, 0.6906, 0.375], ["O", 0.3818, 0.4271, 0.4369], ["O", 0.1104, 0.5614, 0.0215], ["O", 0.1599, 0.0836, 0.8015], ["Al", 0.1171, 0.9514, 0.4756], ["Al", 0.5988, 0.9287, 0.7656], ["Al", 0.924, 0.9032, 0.0641], ["Al", 0.855, 0.8261, 0.8383], ["O", 0.6348, 0.6869, 0.0423], ["O", 0.4608, 0.1914, 0.0061], ["O", 0.5303, 0.8791, 0.9159], ["O", 0.8717, 0.6562, 0.8861], ["O", 0.4229, 0.6586, 0.8834], ["O", 0.7125, 0.0173, 0.3711], ["O", 0.2274, 0.3166, 0.6248], ["Al", 0.3996, 0.4436, 0.2474], ["Al", 0.086, 0.4071, 0.9873], ["O", 0.9078, 0.7257, 0.1253], ["O", 0.8519, 0.0136, 0.1977], ["Al", 0.7052, 0.6946, 0.6456], ["Hf", 0.7895, 0.1054, 0.6781], ["Al", 0.23, 0.4182, 0.4939], ["Al", 0.6118, 0.1478, 0.9474], ["Hf", 0.7683, 0.3806, 0.531], ["Hf", 0.0028, 0.14, 0.1344], ["O", 0.7856, 0.8567, 0.9889], ["O", 0.6645, 0.9921, 0.6187]]}, "run_times": ["r²SCAN and HSE06 on the channel's crystal in our DFT code (4 atoms): 11 s on 16 vCPUs (Intel Xeon).", "melt and quench of the insulator on the channel with PET-MAD, 10 runs (294 atoms): 1,161 to 2,501 s each on 16 vCPUs (AMD EPYC).", "r²SCAN relaxation of the stack in our DFT code, 10 runs (384 atoms): 288 to 586 s each on 16 vCPUs (AMD EPYC, Intel Xeon).", "melt, quench and vibrations of the glass with PET-MAD, on its energy's gradient, 6 runs (117 atoms): 4,605 to 6,360 s each on 4 vCPUs (AMD EPYC).", "r²SCAN relaxation of the glass in our DFT code, 6 runs (117 atoms): 74 to 332 s each on 16 vCPUs (AMD EPYC).", "levels of the glass in our DFT code, once with HSE06 and twice with dielectric-dependent PBE0, 6 runs (117 atoms): 200 to 386 s each on 16 vCPUs (AMD EPYC)."]}